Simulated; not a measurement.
{"formula": "Sr2NiPd3Ga4", "space_group": "P-4m2", "property": "Bader charges", "method": {"name": "r²SCAN, with Bader's analysis of the density", "program": "our DFT code", "known_error": "In our tests on over 100 crystals, our DFT code's and VASP's mean charges of an element differed by 0.01 e in the median, and by about 0.3 e at most, in perchlorates, where our DFT code's match a calculation with all the electrons."}, "notes": ["Sites are numbered by element in the order of the structure's list, and are given only where an element's atoms differ by 0.05 e or more.", "A Bader charge is not an oxidation state: in a salt it's usually smaller, and in an alloy it also counts how the atoms share the space.", "Our own script averages the atoms' charges, and gives any maximum of the density on a bond between two like atoms of a non-metal or metalloid to those atoms.", "Electrons between the atoms, as in an electride, count as an atom's unless the density has a maximum there."], "values": {"mean_charges_e": {"Sr": 1.41, "Ni": -0.44, "Pd": -0.97, "Ga": 0.14}, "charges_of_unlike_sites_e": {"Pd1": -0.84, "Pd2": -1.04, "Ga1": 0.2, "Ga2": 0.21, "Ga3": 0.07}, "mean_basin_volumes_Å3": {"Sr": 18.3, "Ni": 17.4, "Pd": 23.6, "Ga": 17.4}}, "structure": {"cell": {"a": 4.402, "c": 10.032}, "sites": [["Sr", "2g", 0, 0.5, 0.2418], ["Ni", "1a", 0, 0, 0], ["Pd", "1b", 0.5, 0.5, 0], ["Pd", "2g", 0, 0.5, 0.6315], ["Ga", "1c", 0.5, 0.5, 0.5], ["Ga", "1d", 0, 0, 0.5], ["Ga", "2g", 0, 0.5, 0.8876]], "relaxed_in": "r²SCAN", "starting_structure": "a calculated one from the Alexandria database"}, "ground_state": {"method": "r²SCAN", "program": "our DFT code", "energy_above_hull_meV_per_atom": 46, "magnetic_order": "none"}, "run_times": {"this_property": ["Our DFT code, r²SCAN single point with Bader charges (10 atoms, 432 k-points): 44 s on 4 vCPUs (AMD EPYC)."]}}